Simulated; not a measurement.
{"material": "amorphous SiO₂/largely crystalline HfO₂ with an oxide layer of 50% Ta and 50% W, at 3.6×10¹⁴ cations/cm²", "family": "thinner and thicker dipole layers between amorphous silica and largely crystalline hafnia", "design": {"dopant": "W", "codopant": "Ta", "share": 50, "cations": 4}, "added_cations_1e14_per_cm2": {"Ta": 1.81, "W": 1.81}, "method": "Learned potentials made this structure. NEP89 quenched the two films, and PET-MAD relaxed them, and then, with every mass set to 25 u, melted the middle of the stack at 5000 K, held it at 3200 K for 4.5 ps, cooled it to 1400 K in 9 ps and then to 100 K, and relaxed it. r²SCAN at 500 eV (PAW, Γ point, dipole correction) then relaxed it for up to 12 steps, towards 0.12 eV/Å. Atoms tagged 0 stayed where the potentials put them, and those tagged 2 moved as one body. The undoped stacks' and crystalline oxides' values were calculated beforehand in the DFT code, with the same PAW files. A threshold shift is the vacuum step of a blank, which is the same stack with a layer of HfO₂, less this stack's. The blank's layer has as many cations as this one. What HSE06 adds to the blank is taken from a blank with eight. No cell was tested for whether bonds still join the silica to the hafnia.", "check_against_measurements": "At this dose the method failed its check. With La, Al and Y, mean shifts from the blank were 0.165 V off, where predicting no shift gives 0.166, though the three came out in the measured order. From the stack with no layer, which wasn't the check's zero, they were 0.05 V off. The measured values were interpolated or scaled from other doses, and the other elements and quantities are unchecked at this one. Measured with Ta alone, in other stacks: about +0.1 V from a cap of unknown dose (Sato et al., VLSI Symposium 2008). No measured shift was compared for W.", "limits": "There is no silicon channel, gate metal or fixed charge, and the layer was put at the interface by hand. The potentials have no explicit long-range electrostatics. PET-MAD's energies favour large dipoles more than r²SCAN's do, so it probably exaggerates differences between layers. The slab's free faces can set its gap. The melt's height is fixed by an assumed volume for each oxide, which the added thickness mostly repeats.", "note": "This is one small glass. Its step scatters from glass to glass by 0.6 to 1.2 V, depending on the layer, so only the mean of many is a prediction. A state's shares are as the DFT code divides it among the atoms, and another division would give other shares.", "zero_of_the_shifts": "The blank only adds HfO₂ to HfO₂, which should shift nothing, yet its vacuum step lies 0.21 ± 0.05 V from that of the stack with no layer, for an unknown cause. So the zero of these shifts is unsure by about that much, and those from the blank were mostly more negative than the measured ones. This layer's mean shift is negative from the blank and positive from the stack with no layer, so the calculation doesn't show which way it moves a threshold.", "threshold_shift_of_all_cells_V": {"mean": -0.165, "standard_error": 0.078, "cells": 126, "mean_from_the_stack_with_no_layer": 0.047}, "r2SCAN": {"vacuum_step_hafnia_less_silica_eV": -1.345, "slab_gap_eV": 2.851, "highest_filled_state_shares": {"O": 0.93, "Si": 0.07, "Hf": 0.0, "Ta": 0.0, "W": 0.0}, "lowest_empty_state_shares": {"O": 0.38, "Si": 0.01, "Hf": 0.03, "Ta": 0.0, "W": 0.58}, "threshold_shift_V": -0.078, "largest_force_left_eV_per_angstrom": 0.075, "dopants": {"Ta": {"effective_coordination_number": 5.04, "oxygen_bond_angstrom": 1.939, "share_of_its_oxygens_on_Si": 0.4, "share_of_its_oxygens_on_Hf": 0.4}, "W": {"effective_coordination_number": 4.68, "oxygen_bond_angstrom": 1.841, "share_of_its_oxygens_on_Si": 0.22, "share_of_its_oxygens_on_Hf": 0.56}}, "Si_O_Si_bridges": 42, "oxygens_on_one_Si": 11, "O_O_bonds": 0}, "HSE06_on_that_structure": {"vacuum_step_hafnia_less_silica_eV": -1.436, "slab_gap_eV": 3.978}, "structure_from_the_learned_potentials": {"cell_angstrom": [10.5, 10.5, 28.0], "elements": "O Si Si Si O O O Si O O O O O O O Si O O Si Si O O Si O O Si O O Si O Si O Si O Si O O O Si O O O O O Si Si O O O Si O O O O Si O O Si O O O O O Si O Si O Si Si Si O O O O Hf O O O Hf Hf O Hf O Hf Hf O O Hf O O O O Hf O O O O Hf Hf O O O Hf O O Hf O O O O Hf O Hf Hf O O Hf Hf Hf O O O O O O O O O Hf O O Hf Hf Hf Hf O O O O Hf O O O O Ta O O O W O O Ta O O O O O O W", "tags": "000101011001010100111011011100010111100000010000100101010111101011000101121212111112222212121112122222221121222112121211212212111121221211222111111111111111111", "positions_angstrom": [[7.743, 0.365, 5.407], [9.655, 6.299, 8.026], [7.18, 1.645, 6.282], [8.43, 7.455, 10.734], [1.966, 5.513, 5.609], [2.526, 4.202, 9.4], [10.245, 7.582, 7.241], [2.724, 8.631, 9.954], [1.258, 0.804, 12.951], [6.762, 8.245, 5.212], [7.498, 1.3, 7.86], [9.798, 0.63, 10.209], [8.402, 5.485, 7.375], [7.976, 9.09, 14.395], [0.429, 5.288, 7.947], [8.585, 10.386, 10.989], [3.124, 0.401, 6.633], [3.268, 7.054, 7.371], [1.22, 7.42, 14.107], [2.097, 5.44, 10.388], [6.853, 7.736, 10.526], [9.973, 4.476, 5.655], [4.737, 5.729, 11.178], [5.783, 4.533, 11.682], [5.882, 6.712, 7.2], [10.308, 5.881, 12.242], [5.019, 7.032, 12.094], [7.296, 10.317, 9.971], [1.796, 0.036, 7.503], [5.55, 1.588, 6.083], [4.544, 6.226, 7.958], [2.228, 7.049, 9.934], [3.195, 3.532, 8.05], [9.144, 6.897, 9.412], [0.857, 1.173, 14.503], [7.847, 3.96, 13.814], [10.244, 5.103, 13.635], [1.057, 1.199, 8.398], [6.973, 10.341, 8.409], [4.412, 6.795, 5.073], [4.245, 4.676, 7.576], [9.366, 8.758, 5.221], [4.045, 2.17, 8.158], [3.239, 5.258, 11.549], [7.913, 9.271, 5.802], [8.308, 4.665, 5.978], [7.144, 5.593, 5.174], [2.264, 9.379, 8.549], [8.076, 4.935, 16.331], [2.872, 6.86, 5.794], [5.365, 10.351, 8.051], [4.826, 6.098, 9.581], [7.734, 9.245, 7.45], [4.344, 8.779, 10.293], [6.051, 6.814, 5.588], [9.654, 3.124, 9.031], [7.751, 3.126, 5.952], [5.566, 8.38, 11.345], [8.176, 0.614, 12.364], [2.028, 9.431, 11.21], [0.686, 7.201, 12.607], [1.903, 3.441, 7.038], [8.794, 6.318, 11.838], [0.908, 4.65, 6.515], [0.63, 5.174, 11.029], [2.249, 10.037, 12.687], [0.64, 10.018, 6.532], [0.274, 8.526, 6.041], [4.538, 0.976, 7.2], [10.276, 1.755, 9.179], [1.712, 7.989, 5.403], [9.084, 8.865, 11.21], [5.806, 0.378, 18.913], [2.162, 5.752, 21.106], [9.837, 2.45, 18.865], [10.135, 2.256, 20.899], [6.047, 9.465, 12.437], [2.163, 9.252, 21.109], [6.956, 0.768, 17.034], [4.379, 6.025, 18.915], [3.414, 9.653, 17.094], [7.292, 5.482, 18.066], [10.433, 7.613, 15.121], [3.628, 9.251, 22.506], [6.293, 0.508, 21.404], [7.408, 2.259, 21.107], [4.88, 5.757, 20.922], [6.293, 7.506, 21.404], [0.913, 4.043, 19.267], [4.923, 0.505, 22.879], [2.247, 6.341, 14.675], [7.738, 4.008, 22.923], [9.848, 9.062, 18.754], [3.043, 0.411, 19.32], [8.772, 6.955, 18.346], [7.405, 9.257, 21.109], [10.183, 0.066, 14.79], [3.628, 2.25, 22.506], [8.885, 2.256, 22.487], [10.177, 7.506, 22.854], [7.737, 0.509, 22.922], [10.134, 5.755, 20.899], [3.627, 5.751, 22.504], [4.88, 9.256, 20.923], [0.632, 7.566, 19.236], [2.121, 3.81, 17.404], [2.48, 7.5, 22.922], [8.342, 9.38, 17.203], [2.48, 4.001, 22.922], [4.924, 7.502, 22.879], [1.048, 0.501, 21.387], [3.53, 4.118, 18.871], [10.331, 5.749, 18.679], [1.048, 4.001, 21.384], [0.681, 2.252, 17.396], [2.48, 0.501, 22.927], [4.774, 2.463, 18.725], [8.885, 5.755, 22.486], [9.622, 4.25, 15.247], [6.088, 4.152, 19.246], [10.178, 4.003, 22.855], [6.146, 7.084, 19.154], [10.176, 0.506, 22.855], [4.924, 4.005, 22.88], [3.454, 7.683, 19.275], [4.881, 2.258, 20.923], [7.778, 1.122, 15.21], [2.092, 0.667, 15.459], [1.852, 0.531, 17.62], [0.33, 4.926, 16.803], [2.163, 2.25, 21.108], [4.24, 9.45, 18.941], [1.048, 7.502, 21.384], [8.884, 9.255, 22.487], [3.782, 9.604, 15.106], [7.407, 5.756, 21.107], [3.214, 2.096, 17.457], [8.839, 4.278, 18.839], [7.738, 7.506, 22.921], [6.293, 4.007, 21.405], [10.133, 9.256, 20.899], [5.873, 2.078, 13.443], [0.384, 0.41, 19.222], [8.407, 1.351, 18.223], [9.427, 9.144, 15.621], [3.711, 10.391, 13.215], [0.188, 2.601, 14.77], [4.289, 7.64, 15.261], [3.819, 5.885, 15.775], [5.634, 10.299, 15.344], [3.137, 4.171, 15.668], [6.95, 0.131, 13.817], [5.936, 2.398, 17.153], [5.309, 5.735, 17.012], [2.83, 6.051, 17.307], [5.216, 4.877, 14.447], [0.408, 9.442, 17.121], [1.971, 8.876, 13.924], [6.168, 3.83, 13.382]]}, "structure_after_r2SCAN": {"cell_angstrom": [10.5, 10.5, 28.0], "elements": "O Si Si Si O O O Si O O O O O O O Si O O Si Si O O Si O O Si O O Si O Si O Si O Si O O O Si O O O O O Si Si O O O Si O O O O Si O O Si O O O O O Si O Si O Si Si Si O O O O Hf O O O Hf Hf O Hf O Hf Hf O O Hf O O O O Hf O O O O Hf Hf O O O Hf O O Hf O O O O Hf O Hf Hf O O Hf Hf Hf O O O O O O O O O Hf O O Hf Hf Hf Hf O O O O Hf O O O O Ta O O O W O O Ta O O O O O O W", "tags": "000101011001010100111011011100010111100000010000100101010111101011000101121212111112222212121112122222221121222112121211212212111121221211222111111111111111111", "positions_angstrom": [[7.743, 0.365, 5.407], [9.655, 6.299, 8.026], [7.18, 1.645, 6.282], [8.369, 7.451, 10.686], [1.966, 5.513, 5.609], [2.524, 4.142, 9.409], [10.245, 7.582, 7.241], [2.637, 8.536, 9.899], [1.072, 0.638, 12.821], [6.762, 8.245, 5.212], [7.498, 1.3, 7.86], [9.769, 0.648, 10.208], [8.402, 5.485, 7.375], [7.782, 8.946, 14.224], [0.429, 5.288, 7.947], [8.563, 10.377, 10.977], [3.124, 0.401, 6.633], [3.268, 7.054, 7.371], [1.051, 7.251, 13.951], [2.002, 5.385, 10.338], [6.803, 7.741, 10.414], [9.973, 4.476, 5.655], [4.646, 5.666, 11.138], [5.628, 4.387, 11.537], [5.882, 6.712, 7.2], [10.16, 5.737, 12.095], [5.043, 6.939, 12.049], [7.285, 10.319, 9.96], [1.796, 0.036, 7.503], [5.55, 1.588, 6.083], [4.544, 6.226, 7.958], [2.113, 6.969, 9.83], [3.195, 3.532, 8.05], [9.155, 6.936, 9.39], [0.659, 0.998, 14.367], [7.676, 3.807, 13.624], [10.082, 4.927, 13.465], [1.057, 1.199, 8.398], [6.973, 10.341, 8.409], [4.412, 6.795, 5.073], [4.245, 4.676, 7.576], [9.366, 8.758, 5.221], [4.045, 2.17, 8.158], [3.126, 5.292, 11.53], [7.913, 9.271, 5.802], [8.308, 4.665, 5.978], [7.144, 5.593, 5.174], [2.264, 9.379, 8.549], [7.863, 4.749, 16.141], [2.872, 6.86, 5.794], [5.365, 10.351, 8.051], [4.777, 6.088, 9.569], [7.734, 9.245, 7.45], [4.245, 8.666, 10.243], [6.051, 6.814, 5.588], [9.617, 3.093, 8.913], [7.751, 3.126, 5.952], [5.494, 8.294, 11.251], [8.1, 0.584, 12.343], [1.883, 9.288, 11.13], [0.56, 7.044, 12.44], [1.903, 3.441, 7.038], [8.656, 6.246, 11.736], [0.908, 4.65, 6.515], [0.517, 5.043, 10.898], [2.088, 9.891, 12.595], [0.64, 10.018, 6.532], [0.274, 8.526, 6.041], [4.538, 0.976, 7.2], [10.257, 1.746, 9.154], [1.712, 7.989, 5.403], [9.026, 8.845, 11.21], [5.57, 0.131, 18.739], [1.92, 5.483, 20.909], [9.615, 2.198, 18.674], [9.894, 1.987, 20.702], [5.915, 9.432, 12.301], [1.921, 8.983, 20.912], [6.718, 0.542, 16.887], [4.142, 5.769, 18.73], [3.187, 9.41, 16.914], [7.066, 5.244, 17.877], [10.233, 7.418, 14.919], [3.387, 8.982, 22.309], [6.051, 0.239, 21.208], [7.167, 1.99, 20.91], [4.639, 5.488, 20.725], [6.051, 7.237, 21.208], [0.685, 3.792, 19.064], [4.682, 0.236, 22.682], [2.063, 6.144, 14.495], [7.497, 3.739, 22.726], [9.625, 8.778, 18.569], [2.791, 0.114, 19.15], [8.551, 6.725, 18.154], [7.164, 8.988, 20.913], [9.986, -0.106, 14.657], [3.387, 1.981, 22.31], [8.644, 1.987, 22.29], [9.936, 7.237, 22.657], [7.496, 0.24, 22.725], [9.892, 5.486, 20.702], [3.386, 5.482, 22.307], [4.639, 8.987, 20.726], [0.41, 7.294, 19.046], [1.893, 3.556, 17.197], [2.239, 7.231, 22.726], [8.142, 9.162, 17.032], [2.239, 3.732, 22.725], [4.682, 7.233, 22.683], [0.807, 0.232, 21.19], [3.296, 3.873, 18.667], [10.1, 5.491, 18.48], [0.807, 3.732, 21.188], [0.446, 1.996, 17.2], [2.238, 0.232, 22.73], [4.536, 2.22, 18.544], [8.644, 5.486, 22.29], [9.41, 4.061, 15.053], [5.85, 3.907, 19.056], [9.937, 3.734, 22.658], [5.905, 6.85, 18.978], [9.934, 0.237, 22.658], [4.682, 3.736, 22.684], [3.213, 7.424, 19.096], [4.64, 1.989, 20.727], [7.604, 1.007, 15.116], [1.886, 0.478, 15.312], [1.622, 0.276, 17.45], [0.126, 4.694, 16.61], [1.922, 1.981, 20.912], [4.01, 9.177, 18.756], [0.806, 7.233, 21.188], [8.643, 8.986, 22.29], [3.634, 9.393, 14.964], [7.166, 5.487, 20.911], [2.978, 1.841, 17.3], [8.61, 4.032, 18.635], [7.497, 7.237, 22.724], [6.051, 3.738, 21.208], [9.892, 8.987, 20.702], [5.681, 1.92, 13.293], [0.143, 0.155, 19.032], [8.15, 1.144, 18.077], [9.234, 8.946, 15.451], [3.553, 10.238, 13.105], [0.006, 2.435, 14.605], [4.113, 7.429, 15.12], [3.608, 5.666, 15.599], [5.478, 10.105, 15.218], [2.938, 3.944, 15.483], [6.805, 0.03, 13.701], [5.686, 2.161, 16.972], [5.093, 5.494, 16.838], [2.612, 5.832, 17.117], [5.03, 4.712, 14.278], [0.202, 9.173, 16.945], [1.809, 8.706, 13.807], [5.991, 3.667, 13.221]]}, "run_times": ["melt and quench of 2 cells with the learned potential PET-MAD, 64 runs (159 atoms): 2,509 to 5,052 s each on 4 vCPUs (AMD EPYC, Intel Xeon).", "r²SCAN relaxation, 128 runs (159 atoms): 104 to 680 s each on 16 vCPUs (AMD EPYC, Intel Xeon).", "HSE06 single point, 4 runs (159 atoms): 399 to 726 s each on 16 vCPUs (AMD EPYC)."]}